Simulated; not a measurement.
{"formula": "RbFeNbSe3", "space_group": "P2_1/m", "property": "magnetic ground state among collinear orders", "method": {"name": "r²SCAN", "program": "dft", "known_error": "On insulators without a U in our tests, it told rightly whether a magnet has a net moment or is an antiferromagnet in 124 of 135, missed measured ordered moments by 0.4 μB on average, and gave an order to 9 of 22 that really have none. Its competing phases and elements may have used any of our builds. Put on one zero, their energies agreed within 0.13 meV per atom in nine of ten, but about one magnetic run in fifty ended in another state."}, "notes": ["The moments are spins alone, and a site's is that within a sphere whose radius is about 0.4 of its atom's shortest bond.", "A label such as Se2 counts that element's sites, in the structure's order.", "r²SCAN's large moments can open a gap in a chalcogenide or pnictide of Fe, Co or Ni that is really a metal, as FeSe is, though a real gap may also be over twice as wide.", "r²SCAN puts the magnetic metals Cr, Fe and Co too low in energy beside many of their compounds, so this crystal's energy above the hull may be too high."], "caution": "Some of these results are doubtful; see the notes after them.", "values": {"magnetic_order": "antiferromagnetic", "kind_of_order_is_decided_in_this_method": false, "net_moment_μB_per_formula_unit": 0.0, "site_moments_μB": {"Fe": [2.91, -2.91], "Nb": [0.7, -0.7], "Se2": [0.06, -0.06]}, "list_of_orders": [{"order": "the ground state's order (spins opposed in none of the Fe–Fe pairs at 2.68 Å, none at 8.22 Å and all at 8.81 Å)", "energy_meV_per_magnetic_atom": -0.1}, {"order": "parallel spins on Fe with Nb opposed", "energy_meV_per_magnetic_atom": 0}, {"order": "spins opposed in none of the Fe–Fe pairs at 2.68 Å, all at 8.22 Å and all at 8.81 Å", "energy_meV_per_magnetic_atom": 1.6}, {"order": "spins opposed in none of the Fe–Fe pairs at 2.68 Å, all at 8.22 Å and none at 8.81 Å", "energy_meV_per_magnetic_atom": 1.9}, {"order": "spins opposed in all of the Fe–Fe pairs at 2.68 Å, all at 8.22 Å and all at 8.81 Å", "energy_meV_per_magnetic_atom": 105}]}, "structure": {"cell": {"a": 8.971, "b": 3.721, "c": 9.904, "beta": 116.37}, "sites": [["Rb", "2e", 0.0078, 0.25, 0.2574], ["Fe", "2e", 0.52, 0.25, 0.6043], ["Nb", "2e", 0.4735, 0.25, 0.1776], ["Se", "2e", 0.3398, 0.25, 0.8695], ["Se", "2e", 0.6874, 0.25, 0.4586], ["Se", "2e", 0.7458, 0.25, 0.8551]], "relaxed_in": "r²SCAN", "starting_structure": "a calculated one from the Open Quantum Materials Database"}, "ground_state": {"method": "r²SCAN", "program": "dft", "energy_above_hull_meV_per_atom": 40}, "notes_on_the_results": {"notes": ["By their coarse meshes of k-points, the list's energies can be several meV off.", "The magnetic order is undecided, since the lowest states are too close to rank with confidence. One of them has a net moment of 2.0 μB per formula unit, and the values are for another. Spins are parallel out to 2.68 Å, and opposed in all of the Fe–Nb pairs at 2.83 Å and in none of the Fe–Fe pairs at 3.72 Å. The spins form (102) layers 1.5 to 1.8 Å apart, two up and two down.", "This is the lowest state found from 16 collinear starts. The list's distances and energies, per Fe or Nb atom, are from rougher runs with fewer k-points, on the structure relaxed from parallel spins. With the full k-points, and relaxed only where that promised a gain, this state lies 0.2 meV per Fe or Nb atom below the state whose large Fe spins are parallel. Relaxing this order promised next to no gain, so its structure is the one to which the parallel start relaxed. The gap depends on the order: in r²SCAN and on the same k-points, another state, with a net moment of 2.0 μB per formula unit, has a gap that is 0.13 eV narrower. In the rougher runs, an opposed order at +1.6 meV per Fe or Nb atom has a gap in r²SCAN that is 0.27 eV wider than parallel spins'. The list leaves out further states, from +61 up."]}}